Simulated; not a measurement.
{"formula": "MnHAsO4·H2O", "space_group": "P2_1", "property": "relaxed structure and formation energy", "method": {"name": "r²SCAN+U+rVV10 (U = 1.7 eV on Mn)", "program": "dft", "known_error": "On oxides and halides with a U in our tests, it missed measured formation enthalpies by 0.03 eV per atom and volumes by 2% on average. Its competing phases and elements may have used any of our builds. Put on one zero, their energies agreed within 0.13 meV per atom in nine of ten, but about one magnetic run in fifty ended in another state."}, "notes": ["The hull is built from a list of measured and predicted phases of these elements, in the same method. Most of those were relaxed by a learned potential and then loosely by DFT, which in a few left the potential's cell as it was.", "The energies of the metals with a U, and of O₂, F₂ and Cl₂, each have a shift that is fitted to measured formation enthalpies.", "The formation energy leaves out zero-point energy, which matters with so much hydrogen.", "A label such as Mn1 counts that element's sites, in the structure's order.", "Our list of phases has no other structure of this formula, so none was compared.", "In our tests on oxides of divalent Mn or Ni, the gap in r²SCAN with a U was mostly too narrow, by up to 1.8 eV.", "r²SCAN+U+rVV10 can choose the wrong magnetic order, or give one to a crystal that really has none."], "structure": {"cell": {"a": 6.805, "b": 15.711, "c": 7.93, "beta": 96.41}, "sites": [["Mn", "2a", 0.0717, 0, 0.3886], ["Mn", "2a", 0.188, 0.6163, 0.361], ["Mn", "2a", 0.3249, 0.0966, 0.0931], ["Mn", "2a", 0.4182, 0.4831, 0.1551], ["H", "2a", 0.0322, 0.1877, 0.8948], ["H", "2a", 0.0399, 0.8685, 0.1348], ["H", "2a", 0.131, 0.3702, 0.7462], ["H", "2a", 0.1233, 0.8048, 0.8712], ["H", "2a", 0.1313, 0.7912, 0.3892], ["H", "2a", 0.175, 0.7486, 0.5708], ["H", "2a", 0.3548, 0.2934, 0.6172], ["H", "2a", 0.3776, 0.3082, 0.0982], ["H", "2a", 0.3683, 0.9092, 0.5893], ["H", "2a", 0.3659, 0.2244, 0.3487], ["H", "2a", 0.419, 0.3569, 0.928], ["H", "2a", 0.4548, 0.721, 0.7635], ["As", "2a", 0.0877, 0.9456, 0.7991], ["As", "2a", 0.1694, 0.6378, 0.9083], ["As", "2a", 0.3039, 0.1516, 0.6807], ["As", "2a", 0.4311, 0.46, 0.606], ["O", "2a", 0.014, 0.8766, 0.2533], ["O", "2a", 0.0342, 0.0847, 0.1705], ["O", "2a", 0.0499, 0.8546, 0.9154], ["O", "2a", 0.1164, 0.6802, 0.1041], ["O", "2a", 0.1223, 0.5013, 0.2], ["O", "2a", 0.1106, 0.0977, 0.5822], ["O", "2a", 0.1382, 0.914, 0.6057], ["O", "2a", 0.1984, 0.7438, 0.4517], ["O", "2a", 0.2181, 0.7227, 0.7926], ["O", "2a", 0.235, 0.5247, 0.5679], ["O", "2a", 0.26, 0.185, 0.8748], ["O", "2a", 0.2807, 0.9984, 0.9016], ["O", "2a", 0.3724, 0.3755, 0.7193], ["O", "2a", 0.3682, 0.5746, 0.9483], ["O", "2a", 0.319, 0.2391, 0.551], ["O", "2a", 0.3631, 0.0097, 0.3108], ["O", "2a", 0.4284, 0.3604, 0.0524], ["O", "2a", 0.3994, 0.2137, 0.2328], ["O", "2a", 0.4847, 0.5963, 0.3182], ["O", "2a", 0.4832, 0.4169, 0.4109]], "relaxed_in": "r²SCAN+U+rVV10 (U = 1.7 eV on Mn)", "before_relaxation": {"source": "a calculated one from the Materials Project", "space_group": "P2_1", "cell": {"a": 6.93, "b": 16.202, "c": 8.086, "beta": 95.88}, "sites": [["Mn", "2a", 0.0961, 0, 0.3939], ["Mn", "2a", 0.1637, 0.6125, 0.3552], ["Mn", "2a", 0.3457, 0.0921, 0.0953], ["Mn", "2a", 0.3979, 0.4789, 0.1554], ["H", "2a", 0.0569, 0.1806, 0.8977], ["H", "2a", 0.064, 0.8702, 0.1441], ["H", "2a", 0.1068, 0.3728, 0.7371], ["H", "2a", 0.1309, 0.8025, 0.8723], ["H", "2a", 0.136, 0.787, 0.4014], ["H", "2a", 0.1651, 0.7388, 0.5778], ["H", "2a", 0.3581, 0.2902, 0.6234], ["H", "2a", 0.3753, 0.3045, 0.1008], ["H", "2a", 0.3846, 0.911, 0.5909], ["H", "2a", 0.3856, 0.2195, 0.3486], ["H", "2a", 0.3899, 0.3541, 0.9268], ["H", "2a", 0.4396, 0.716, 0.7673], ["As", "2a", 0.1102, 0.9434, 0.8024], ["As", "2a", 0.1503, 0.633, 0.907], ["As", "2a", 0.3289, 0.1478, 0.6862], ["As", "2a", 0.4068, 0.4584, 0.6035], ["O", "2a", 0.0379, 0.8784, 0.2614], ["O", "2a", 0.0547, 0.0823, 0.1747], ["O", "2a", 0.0724, 0.854, 0.9207], ["O", "2a", 0.0925, 0.6745, 0.102], ["O", "2a", 0.1012, 0.4979, 0.1994], ["O", "2a", 0.1352, 0.0961, 0.585], ["O", "2a", 0.1646, 0.9134, 0.6083], ["O", "2a", 0.1792, 0.735, 0.4572], ["O", "2a", 0.2065, 0.7176, 0.7944], ["O", "2a", 0.2112, 0.5228, 0.5638], ["O", "2a", 0.2779, 0.1793, 0.8802], ["O", "2a", 0.3029, 0.9953, 0.905], ["O", "2a", 0.3431, 0.3743, 0.7148], ["O", "2a", 0.3477, 0.5697, 0.9472], ["O", "2a", 0.3557, 0.235, 0.56], ["O", "2a", 0.3874, 0.0074, 0.3121], ["O", "2a", 0.3994, 0.3585, 0.0499], ["O", "2a", 0.4152, 0.2102, 0.2324], ["O", "2a", 0.4603, 0.5925, 0.3116], ["O", "2a", 0.4656, 0.4164, 0.4095]]}}, "values": {"formation_energy_eV_per_atom": -1.449, "energy_above_hull_meV_per_atom": 5, "band_gap_eV": 2.61, "gap_is_direct": false, "least_direct_gap_eV": 2.95, "density_g_per_cm3": 3.36, "volume_Å3_per_atom": 10.53, "magnetic_order": "ferrimagnetic", "kind_of_order_is_decided_in_this_method": true, "net_moment_μB_per_formula_unit": 0.0, "dimensions_of_bonding": 2, "is_polar": true, "nearest_neighbours_Å": {"H–O": 0.98, "As–O": 1.67, "Mn–O": 2.1}, "neighbours": {"Mn1, Mn2, Mn3 and Mn4": "6 O at 2.10 to 2.28 Å [MnO₆ octahedron, angles 76 to 112°]", "H1, H3, H4, H7, H9, H10, H11 and H12": "1 O at 0.98 to 1.02 Å, facing 1 O at 1.52 to 1.69 Å (O–H···O 165 to 177°)", "H2, H5, H6 and H8": "1 O at 0.98 Å, facing 1 O at 1.76 to 1.85 Å (O–H···O 153 to 175°)", "As1, As2, As3 and As4": "4 O at 1.67 to 1.76 Å [AsO₄ tetrahedron, angles 103 to 115°]", "O1, O8, O17 and O18": "2 H at 0.98 to 1.00 Å (106 to 110° apart) and 1 Mn at 2.10 to 2.23 Å", "O2, O5, O6, O10, O12, O14, O16 and O19": "1 As at 1.67 to 1.68 Å and 2 Mn at 2.10 to 2.23 Å", "O3 and O15": "1 H at 1.01 to 1.02 Å and 1 As at 1.73 to 1.74 Å", "O4 and O20": "1 H at 1.02 Å, 1 As at 1.76 Å and 1 Mn at 2.27 to 2.28 Å (As–O–Mn 125°)", "O7 and O11": "1 H at 1.58 to 1.59 Å (bonded to another atom), 1 As at 1.68 Å and 1 Mn at 2.20 to 2.23 Å (As–O–Mn 118 to 119°)", "O9 and O13": "1 H at 1.52 to 1.60 Å (bonded to another atom) and 1 As at 1.67 to 1.68 Å"}, "shortest_distances_of_other_pairs_Å": {"Mn–Mn": 3.17}, "lowest_mixture_of_other_formulas": [{"formula": "Mn5(HAsO4)2(AsO4)2·4H2O", "space_group": "C2/c", "share_of_atoms": 0.65, "formation_energy_eV_per_atom": -1.525, "structure_is_from": "the Materials Project"}, {"formula": "H2O", "space_group": "R-3", "share_of_atoms": 0.2, "formation_energy_eV_per_atom": -1.085, "structure_is_from": "the Materials Project"}, {"formula": "MnAs2O6", "space_group": "P-31m", "share_of_atoms": 0.15, "formation_energy_eV_per_atom": -1.645, "structure_is_from": "the Materials Project"}], "energy_above_that_mixture_meV_per_atom": 5}, "measured": ["Measured on MnHAsO4(H2O) (krautite, P21/c): density 3.274 g/cm³ (calculated from X-ray cell).", "Measured on MnHAsO4(H2O) (krautite, P21/c): density 3.3 g/cm³ (measured specific gravity)."], "notes_on_the_results": {"notes": ["DFT reaches this structure both by itself and after a learned potential has taken the relaxation's first steps. No distortion of lower symmetry was looked for, except any that an order of spins or orbitals brings, so the crystal may be unstable against one.", "Through its 6 O, each Mn shares edges with 2 Mn, and corners with 5 As. Through its 4 O, each As shares corners with 5 Mn.", "The strongest bonds, judged by their lengths, form layers, and the shortest contact between those is H–O at 1.52 Å. Between atoms other than H it is O–O at 2.53 Å.", "The formation energy is relative to Mn's fitted energy, H₂ molecules, grey As and O₂'s fitted energy.", "The relaxed crystal is itself among the listed phases, one from the Materials Project, and the Materials Project or the COD lists a sample in its space group.", "Its opposed Mn moments are equal, as in an antiferromagnet, and it counts as ferrimagnetic only because no symmetry relates their sites.", "Occupations of the d shells' natural orbitals, out of 1 for each spin, with U = 1.7 eV on Mn: Mn1, majority 1.00 × 3, 0.99 × 2 and minority 0.08 × 2, 0.02 × 3; Mn2, majority 1.00 × 3, 0.99 × 2 and minority 0.09, 0.07, 0.03, 0.02 × 2; Mn3, majority 1.00 × 3, 0.99 × 2 and minority 0.08 × 2, 0.02 × 3; Mn4, majority 1.00 × 3, 0.99 × 2 and minority 0.09, 0.07, 0.03, 0.02 × 2.", "The band gap is indirect, from the zone-boundary point k = (0.5, 0, −0.5) to Γ. Both edges of the gap belong to the spin of the positive moments. The least direct gap within one spin lies at Γ. Here k is in the reciprocal axes of the conventional cell."]}, "run_times": {"relaxation_and_ground_state": ["The learned potential PET-OMat, first guess at the structure, which DFT may not use (80 atoms): 47 s on 4 vCPUs (AMD EPYC).", "r²SCAN+U+rVV10 single point, 53 runs (spin-polarised): from 14 s (80 atoms, 12 k-points, light settings) to 1.9 min (160 atoms, 6 k-points, light settings) on 16 vCPUs, summing to 42 min.", "r²SCAN+U+rVV10 single point (80 atoms, 12 k-points, spin-polarised): 5 s on one H100 GPU.", "r²SCAN+U+rVV10 relaxation (80 atoms, 12 k-points, spin-polarised, 10 steps): 12 s on one H100 GPU.", "r²SCAN+U+rVV10 relaxation, 6 runs (spin-polarised): from 68 s (80 atoms, 8 k-points, 7 steps) to 15 min (80 atoms, 64 k-points, 5 steps) on 16 vCPUs (Intel Xeon), summing to 33 min.", "r²SCAN+U+rVV10 single point with band energies (80 atoms, 64 k-points, bands at 46 k-points, spin-polarised): 9 s on one H100 GPU.", "r²SCAN+U+rVV10 single point with band energies (80 atoms, 64 k-points, bands at 10 k-points, spin-polarised): 85 s on 16 vCPUs (AMD EPYC).", "Together these used 21 vCPU-hours and 25 s of an H100."]}}